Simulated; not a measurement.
{"formula": "Ba3Gd2O7", "space_group": "I4/mmm", "property": "surface energy and work function", "of": {"face": "(1 0 5)", "terminations": ["BaGd2O2, with Ba at 0.24 Å beneath it as cut", "Ba, with 5 O at 1.32 Å beneath it as cut"]}, "method": {"name": "r²SCAN on a slab", "program": "dft", "known_error": "In our r²SCAN tests on four faces of Fe and Ni, work functions were 0.25 to 1.0 eV too low, and Fe's mean surface energy matched measurement; other magnets' are untested."}, "notes": ["The slab was started in the crystal's magnetic order, and no other was tried at the face.", "The surface stress is rough: in our test on one face of a metal, it went from 0.8 to 1.9 N/m with the mesh and the thickness.", "The moments are sizes, for each element's outermost atoms, however deep those lie. Each is within a sphere whose radius is about 0.4 of its atom's shortest bond, so a change in that bond at the face changes the value by that alone.", "The cut breaks 20.4 Ba–O (2.54 to 3.13 Å) and 5.8 Gd–O (2.20 to 2.21 Å) bonds per nm², for the two new faces together.", "The slab's two sides differ, so its energy and stress are their means, and any pair of numbers is in the order of the terminations.", "The slab is bare and stoichiometric. A learned potential (PET-OMat, with Tb for Gd) chose its cut and starting positions, from which r²SCAN relaxed it, with its middle held. A reconstruction may have been missed, and no other thickness was tried.", "The remaining notes are on the crystal's structure and ground state.", "Without a U, r²SCAN can turn an insulating oxide or halide with moments into a metal.", "r²SCAN can give a metal moments that are too large, or that the real one lacks, and can choose the wrong order."], "caution": "Some of these results are doubtful; see the notes after them.", "structure": {"cell": {"a": 4.403, "c": 22.027}, "sites": [["Ba", "2a", 0, 0, 0], ["Ba", "4e", 0, 0, 0.1847], ["Gd", "4e", 0, 0, 0.4002], ["O", "2b", 0, 0, 0.5], ["O", "4e", 0, 0, 0.2999], ["O", "8g", 0, 0.5, 0.0982]], "relaxed_in": "r²SCAN", "starting_structure": "a calculated one from the Alexandria database", "slab": {"atoms": 48, "thickness_A": 12.5, "surface_cell": {"a": 4.4, "b": 15.73, "gamma": 98.0}}}, "values": {"mean_surface_energy_J_per_m2": 0.71, "work_function_eV": [3.75, 3.71], "mean_tensile_surface_stress_averaged_over_directions_N_per_m": 0.2, "outer_atoms_move_out_from_slab_middle_A": [{"O": {"least": 0.27, "greatest": 0.58}, "Gd": {"least": -0.15, "greatest": 0.06}, "Ba": -0.27}, {"Ba": -0.15}], "moment_within_spheres_of_topmost_atoms_μB": [{"Gd": 6.77, "O": 0.05}, {"Gd": 6.75, "O": {"least": 0.3, "greatest": 0.71}}], "their_moment_within_spheres_in_the_crystal_μB": [{"Gd": 6.61, "O": 0.2}, {"Gd": 6.61, "O": 0.24}]}, "ground_state": {"method": "r²SCAN", "program": "dft", "energy_above_hull_meV_per_atom": 100, "magnetic_order": "ferromagnetic", "kind_of_order_is_decided_in_this_method": false}, "notes_on_the_results": {"notes": ["Relaxing forms new O–O bonds of 1.34 Å.", "It moves O atoms by up to 1.5 Å, so the values are of a face that has rearranged, and may no longer end as it was cut.", "Relaxed in a learned potential, the crystal itself gains a little by distorting, which may have lowered this surface energy by up to 0.04 J/m².", "Another cut of this face gives 0.79 J/m², as the mean of its two sides.", "The remaining notes are on the crystal's structure and ground state.", "The magnetic order is undecided, since the lowest states are too close to rank with confidence."]}, "run_times": {"this_property": ["The learned potential PET-OMat, first guess at the structure, which DFT may not use (12 atoms): 8 s on 4 vCPUs (AMD EPYC).", "The learned potential PET-OMat, screening and relaxations of candidate slabs, 5 runs: from 89 s (at most 96 atoms, 1 face) to 8.4 min (at most 96 atoms, 13 faces) on 16 vCPUs (AMD EPYC), summing to 19 min.", "r²SCAN relaxation in a fixed cell, 5 runs (spin-polarised, cell with vacuum): from 17 s (12 atoms, 81 k-points, 6 steps) to 26 min (96 atoms, 15 k-points, 13 steps) on 16 vCPUs (AMD EPYC), summing to 47 min.", "r²SCAN single point, 10 runs (spin-polarised): from 16 s (12 atoms, 169 k-points, cell with vacuum) to 15 min (96 atoms, 28 k-points, cell with vacuum) on 16 vCPUs (AMD EPYC), summing to 41 min.", "Together these used 29 vCPU-hours.", "These runs were for 5 cuts of its faces together."]}}